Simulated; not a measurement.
{"formula": "As2TeSe2", "space_group": "C2/m", "property": "surface energy and band edges", "of": {"face": "(0 0 1)", "termination": "As, with Se at 0.98 Å and Te at 1.46 Å beneath it as cut"}, "method": {"name": "r²SCAN+rVV10 on a slab, with HSE06 for the band edges that are marked so", "program": "dft", "known_error": "In our tests on ten faces, ionisation energies were on average 0.4 eV off in HSE06 and 0.8 in r²SCAN, and up to 1.1 and 1.7 too low (MgO), and seven faces' affinities 0.3 and 0.4 eV off on average, and up to 0.9 and 1.2; the surface energy is untested."}, "notes": ["Layers, chains or molecules can stay where the learned potential left them, with forces under the limit, so the outer atoms' moves are unsure.", "The cut breaks no bond between nearest neighbours.", "The slab is bare and stoichiometric. A learned potential (PET-OMat) chose its cut and starting positions, from which r²SCAN+rVV10 relaxed it, with its middle held. A reconstruction may have been missed.", "The values leave out spin–orbit coupling.", "The remaining notes are on the crystal's structure and ground state.", "Without spin–orbit coupling, a narrow gap in r²SCAN+rVV10 of a compound of Sb, Te, Hg or Tl can be too wide as well as too narrow."], "values": {"surface_energy_J_per_m2": 0.25, "ionisation_energy_eV": 4.94, "electron_affinity_eV": 4.22, "ionisation_energy_hse06_eV": 5.05, "electron_affinity_hse06_eV": 4.06, "gap_at_face_eV": 0.72, "tensile_surface_stress_averaged_over_directions_N_per_m": 0.2, "outer_atoms_move_out_from_slab_middle_A": {"As": -0.09}}, "structure": {"cell": {"a": 14.327, "b": 3.842, "c": 9.507, "beta": 94.86}, "sites": [["As", "4i", 0.1178, 0, 0.4333], ["As", "4i", 0.2952, 0, 0.8632], ["Te", "4i", 0.4738, 0, 0.7213], ["Se", "4i", 0.1373, 0, 0.9653], ["Se", "4i", 0.2662, 0, 0.3298]], "relaxed_in": "r²SCAN+rVV10", "starting_structure": "a calculated one, made by putting other elements into a structure from the Materials Project or the Crystallography Open Database and relaxing it with the learned potential PET-OMat", "slab": {"atoms": 30, "thickness_A": 28.4, "surface_cell": {"a": 3.84, "b": 7.42, "gamma": 105.0}}}, "ground_state": {"method": "r²SCAN+rVV10", "program": "dft", "energy_above_hull_meV_per_atom": 2, "magnetic_order": "none"}, "run_times": {"this_property": ["The learned potential PET-OMat, first guess at the structure, which DFT may not use (10 atoms): 15 s on 4 vCPUs (AMD EPYC).", "The learned potential PET-OMat, screening and relaxations of candidate slabs, 3 runs (at most 128 atoms): from 34 s (1 face) to 3.9 min (16 faces) on 16 vCPUs (AMD EPYC), summing to 5.2 min.", "r²SCAN+rVV10 relaxation in a fixed cell, 6 runs (cell with vacuum): from 24 s (20 atoms, 18 k-points, 8 steps) to 55 s (40 atoms, 12 k-points, 7 steps) on 16 vCPUs, summing to 3.2 min.", "r²SCAN+rVV10 single point, 8 runs: from 11 s (10 atoms, 168 k-points) to 39 s (40 atoms, 24 k-points, cell with vacuum) on 16 vCPUs, summing to 2.7 min.", "r²SCAN+rVV10 single point, 4 runs: from 18 s (10 atoms, 120 k-points) to 19 s (20 atoms, 15 k-points, cell with vacuum) on 4 vCPUs (AMD EPYC), summing to 73 s.", "r²SCAN+rVV10 single point with band energies, 3 runs (cell with vacuum): from 25 s (30 atoms, 24 k-points, bands at 21 k-points) to 71 s (40 atoms, 24 k-points, bands at 26 k-points) on 16 vCPUs (AMD EPYC), summing to 2.3 min.", "r²SCAN+rVV10 single point with band energies, 2 runs (10 atoms, bands at 1 k-point): 11 s (60 k-points) and 13 s (80 k-points) on 4 vCPUs (AMD EPYC).", "HSE06 single point with band energies (10 atoms, 60 k-points, bands at 8 k-points): 40 s on 16 vCPUs (AMD EPYC).", "HSE06 single point, 3 runs (cell with vacuum): from 4.5 min (20 atoms, 10 k-points) to 32 min (30 atoms, 10 k-points) on 16 vCPUs (AMD EPYC), summing to 46 min.", "Together these used 16 vCPU-hours.", "These runs were for 3 cuts of its faces together."]}}